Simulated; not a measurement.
{"formula": "Ti5TaZn4", "space_group": "P4/mmm", "property": "plasma frequency and Fermi velocity", "method": {"name": "r²SCAN", "program": "The DFT code and BoltzTraP2 26.3.1", "known_error": "In our tests on 28 metals, its plasma frequencies missed the measured ones by 13% in the median and were mostly too high, most of all in the magnets Fe and FeSn, at 1.7 and 2.6 times the measured."}, "notes": ["BoltzTraP2 interpolated the bands from 456 irreducible k-points. The sums over the Fermi surface are at 300 K, without spin–orbit coupling. The plasma frequency is Drude's, unscreened. All electrons are taken to have one mean free path λ, which isn't calculated. Correlations that make electrons heavier are left out.", "These are the figures of the magnetic order that is given, and can change much with that order.", "The remaining notes are on the crystal's structure and ground state.", "r²SCAN can give a metal moments that are too large, or that the real one lacks, and can choose the wrong order."], "structure": {"cell": {"a": 3.207, "c": 15.46}, "sites": [["Ti", "1a", 0, 0, 0], ["Ti", "2g", 0, 0, 0.1953], ["Ti", "2g", 0, 0, 0.3932], ["Ta", "1d", 0.5, 0.5, 0.5], ["Zn", "2h", 0.5, 0.5, 0.097], ["Zn", "2h", 0.5, 0.5, 0.2945]], "relaxed_in": "r²SCAN", "starting_structure": "a calculated one from the Alexandria database"}, "values": {"plasma_frequency_eV": 1.87, "rms_fermi_velocity_1e5_m_per_s": 1.98, "resistivity_times_mean_free_path_1e-16_ohm_m2": 30.4, "lowest_plasma_frequency_eV": 1.05, "highest_plasma_frequency_eV": 2.17, "resistivity_times_mean_free_path_along_best_axis_1e-16_ohm_m2": 23.2, "resistivity_times_mean_free_path_along_worst_axis_1e-16_ohm_m2": 81.0}, "ground_state": {"method": "r²SCAN", "program": "dft", "energy_above_hull_meV_per_atom": 41, "magnetic_order": "antiferromagnetic"}, "notes_on_the_results": {"notes": ["The plasma frequency is 2.17 eV in the ab plane and 1.05 along c, with a root mean square of 1.87. On their own k-mesh, these sums have 0.54 states per eV and atom at the Fermi level.", "The resistivity times λ is 23.2 × 10⁻¹⁶ Ω m² in the ab plane and 81.0 along c, with a harmonic mean of 30.4."]}, "run_times": {"this_property": ["r²SCAN single point with band energies, 7 runs (20 atoms, 288 k-points, spin-polarised): from 33 s (bands at 35 k-points) to 2.6 min (bands at 320 k-points) on 16 vCPUs (AMD EPYC), summing to 12 min.", "BoltzTraP2, band interpolation and Boltzmann transport, 4 runs (20 atoms): from 4 s (28 bands, 35 irreducible k-points) to 7 s (32 bands, 456 irreducible k-points) on 4 vCPUs (AMD EPYC), summing to 21 s.", "Together these used 3.1 vCPU-hours."]}}